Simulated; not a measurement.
{"formula": "BiPO4", "space_group": "P2_1/m", "property": "point defect", "of": {"defect": "F on O's site", "site": ["O", "2e", 0.3675, 0.25, 0.605]}, "method": {"name": "HSE06 supercell at one k-point, with the atoms held where r²SCAN left them after a search in PBEsol, and corrected for its size", "program": "VASP 6.6.1, with our DFT code for the band gap and the permittivities, and pydefect 0.10.1 for the correction"}, "notes": ["Only the nearest neighbours are listed, so longer bonds may be left out.", "In such a compound of Bi, HSE06's gap may be too wide as well as too narrow, and the levels' depths err with it.", "The remaining notes are on the crystal's structure and ground state.", "With spin–orbit coupling a gap in r²SCAN is usually too narrow, so it needn't be nearer the real one than the gap without."], "caution": "The crystal's structure or ground state is in some doubt; see the notes after the results.", "structure": {"cell": {"a": 4.729, "b": 7.105, "c": 4.883, "beta": 96.7}, "sites": [["Bi", "2e", 0.1627, 0.25, 0.1398], ["P", "2e", 0.6933, 0.25, 0.6259], ["O", "2e", 0.3675, 0.25, 0.605], ["O", "2e", 0.7639, 0.25, 0.324], ["O", "4f", 0.1741, 0.5801, 0.2094]], "relaxed_in": "r²SCAN", "starting_structure": "a calculated one from the Materials Project"}, "values": {"host_band_gap_eV": 5.29, "stable_charges": [1, -1], "transition_levels": [{"charges": "+1/-1", "above_valence_band_eV": 4.03, "below_conduction_band_eV": 1.26}]}, "ground_state": {"method": "r²SCAN", "program": "our DFT code", "energy_above_hull_meV_per_atom": 0, "magnetic_order": "none"}, "notes_on_the_results": {"notes": ["Charges from +1 to −1 were calculated, in a supercell of 48 atoms whose images lie 9.5 Å apart. There, at one mean-value k-point, away from Γ, VASP relaxed 13 defect structures with PBEsol, and then, with r²SCAN, the best at each charge that the defect held. A relaxation stops, often at its first step in the second functional, once it is predicted to gain under 4 meV more in the first or 8 meV in the second, and that gain is counted. One that runs out of steps may have up to 50 meV left. The size correction (after Kumagai and Oba) uses a static permittivity of 9 to 33 by axis. Of three sites it is on the one that is lowest at a charge of +1, by 0.09 and 0.18 eV in PBEsol. Its other charges were started only there, and on another site its levels may differ.", "VASP then ran HSE06 on three of the defect's structures and on the perfect cell, with the atoms held. Those are the states that were stable in r²SCAN or might become so, and the hybrid hasn't tested any other charge. The valence-band top is the perfect cell's highest level, moved by r²SCAN's step from its k-point to the true top, and the gap of 5.3 eV is HSE06's by our DFT code. These values leave out spin–orbit coupling, which narrows the ground state's gap by 0.65 eV.", "As the Fermi level rises through the gap, the defect's charge goes from +1 to −1. (+1/−1) lies 4.03 eV above the valence-band top and 1.26 eV below the conduction-band bottom. It takes more than one electron at once (negative U), and there the charge 0 lies 0.54 eV higher.", "Counting from the valence-band top, the study from r²SCAN's energies, in the same gap, has (+1/−1) at 3.89 eV.", "At a charge of +1, it has 1 P at 1.60 Å, where O had 1 P at 1.53 Å. At a charge of −1, it has 1 Bi at 2.05 Å, where O had 1 P at 1.53 Å (of which 1 P is now 2.67 Å away), and lies 1.1 Å off the site, and one O atom has moved 1.1 Å towards the defect's site.", "The remaining notes are on the crystal's structure and ground state.", "The crystal's relaxation moved far from the starting structure.", "Without spin–orbit coupling, a wide gap in r²SCAN of an oxide of Bi is typically within about 10% of the measured edge of absorption."], "on_the_method": {"known_error": "Twenty donors' levels were 0.13 eV from measured ones on average, but the eight deeper than 0.1 eV were 0.3 off and the worst 1.2."}}, "run_times": {"this_property": ["Our DFT code, r²SCAN single point (12 atoms, 60 k-points): 10 s on 4 vCPUs (Intel Xeon).", "Our DFT code, HSE06 single point with band energies (12 atoms, 45 k-points, bands at 8 k-points): 61 s on 16 vCPUs (AMD EPYC).", "Our DFT code, r²SCAN single point with band energies (12 atoms, 108 k-points, bands at 4 k-points): 9 s on 4 vCPUs (AMD EPYC).", "Our DFT code, r²SCAN DFPT Γ-point phonons, permittivity and Born charges with their ground state (12 atoms, 60 k-points, further k-points of its own for the field's response): 26 s on 16 vCPUs (AMD EPYC).", "pydefect, finite-size charge corrections, 14 runs: 2 to 3 s each on 4 vCPUs (AMD EPYC), summing to 30 s.", "Its runs, timed or not, include those on the perfect crystal, and the semilocal search for the defect's structures."]}}